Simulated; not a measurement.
{"formula": "Ca5LaMg4", "space_group": "P4/mmm", "property": "Bader charges", "method": {"name": "r²SCAN, with Bader's analysis of the density", "program": "our DFT code", "known_error": "In our tests on over 100 crystals, our DFT code's and VASP's mean charges of an element differed by 0.01 e in the median, and by about 0.3 e at most, in perchlorates, where our DFT code's match a calculation with all the electrons."}, "notes": ["Sites are numbered by element in the order of the structure's list, and are given only where an element's atoms differ by 0.05 e or more.", "A Bader charge is not an oxidation state: in a salt it's usually smaller, and in an alloy it also counts how the atoms share the space.", "Our own script averages the atoms' charges, and gives any maximum of the density on a bond between two like atoms of a non-metal or metalloid to those atoms.", "Electrons between the atoms, as in an electride, count as an atom's unless the density has a maximum there.", "The remaining notes are on the crystal's structure and ground state.", "r²SCAN can give a metal moments that are too large, or that the real one lacks, and can choose the wrong order."], "structure": {"cell": {"a": 3.965, "c": 21.253}, "sites": [["Ca", "1a", 0, 0, 0], ["Ca", "2g", 0, 0, 0.1873], ["Ca", "2g", 0, 0, 0.3746], ["La", "1d", 0.5, 0.5, 0.5], ["Mg", "2h", 0.5, 0.5, 0.0926], ["Mg", "2h", 0.5, 0.5, 0.2826]], "relaxed_in": "r²SCAN", "starting_structure": "a calculated one from the Alexandria database"}, "values": {"mean_charges_e": {"Ca": 1.16, "La": -0.68, "Mg": -1.28}, "charges_of_unlike_sites_e": {"Ca1": 1.2, "Ca2": 1.21, "Ca3": 1.1, "Mg1": -1.2, "Mg2": -1.36}, "mean_basin_volumes_Å3": {"Ca": 19.0, "La": 56.5, "Mg": 45.6}}, "ground_state": {"method": "r²SCAN", "program": "our DFT code", "energy_above_hull_meV_per_atom": 51, "magnetic_order": "antiferromagnetic"}, "run_times": {"this_property": ["Our DFT code, r²SCAN single point with Bader charges (20 atoms, 162 k-points, spin-polarised): 86 s on 16 vCPUs (AMD EPYC)."]}}